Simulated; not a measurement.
{"fragment": "Mo(CH3C(CH2)(CH3)N)", "formula": "MoC4H8N", "face": "Mo(321)", "about": "Part of a network of reactions for the thermal atomic layer deposition of Mo on itself. The slab was cut from the crystal at rev-vdW-DF2's lattice (a = 3.149 Å), and is 8.2 Å thick, with its lowest 45% of atoms held. It has narrow (110) terraces, between close-packed steps. In rev-vdW-DF2's tests of this slab with Cl, CO and an adatom, a finer k-mesh than the energies' moved an energy of adsorption by up to 0.02 eV (0.9%), a wider cell (where the site was the same) by 0.010 eV (0.5%), and more held layers by 0.007 eV (0.4%), where the percentages are of those energies' mean size.", "method": "Plane-wave PAW DFT. rev-vdW-DF2 made the structures and vibrations, from starts that learned potentials proposed, and r²SCAN+rVV10, optB88-vdW and RPBE are single points on those structures. optB88-vdW is close kin to rev-vdW-DF2, so their agreement shows little, and RPBE has no dispersion, so it binds large fragments too weakly. A star marks what is adsorbed. Each fragment is alone in its cell on a clean face, where a film that grows is crowded and rough. Energies are electronic, with no zero-point energy unless they say so. The slab is Mo66, with its lowest 30 atoms held, in a cell of 1.11 nm² by 25 Å, with a dipole correction. Its k-mesh is 2×2 shifted for structures and 3×3 for energies, which are extrapolated from a Gaussian smearing of 0.2 eV. Each energy had a search for lower electronic states. rev-vdW-DF2's also tested for a magnet, and the other methods have spin only where it found one. Free molecules and solids were relaxed in rev-vdW-DF2 too, in cells and meshes of their own, and each method has one cutoff for them and the slab. Atoms count as bonded within 1.22 times the sum of their covalent radii plus 0.1 Å, and hollows of different stacking aren't told apart. Wavenumbers are with the slab held still, so by the reduced mass the stretch of a bond to one of its atoms is too low, by up to about half where that atom is much the lighter.", "search": "The learned potential PET-MAD relaxed 112 starts, which were made by docking it at random sites. It then tried 96 changes to the lowest. Another learned potential relaxed 144 more starts. DFT relaxed 5 of the proposed structures.", "known_errors": ["Against 9 binding energies of H, O and small molecules on Ru, Rh and Ir, derived from measurements, the mean absolute error was 0.33 eV (29% of the mean size) in rev-vdW-DF2, 0.49 (43%) in r²SCAN+rVV10, 0.33 (29%) in optB88-vdW and 0.29 (25%) in RPBE. In rev-vdW-DF2, all of them were too strong. RPBE's error is mostly that of NH₃ and two alkanes, which it binds too weakly or not at all. In rev-vdW-DF2, 7 differences between them of over 0.2 eV (0.61 on average) were 25% off, and 100% had the right sign. So rev-vdW-DF2 missed our pass mark (0.2 eV and 25%, with differences under 50% off and 85% right in sign). Trends between faces are barely tested. No measured case had a halogen, a precursor or a large ligand, or was on Mo or a compound.", "In all 26 whole reactions that were checked against tabulated enthalpies (of metal halides, carbonyls and RuO₄), all four methods put the way from the gaseous precursor to the film too far uphill, by a mean 1.6 to 1.9 eV a molecule (47% to 57% of the mean size). Their spread doesn't show this error, and how it's shared among the steps is unknown.", "A random 75 early fragments were searched again, about three times as hard and from another seed. In rev-vdW-DF2 that found a state over 0.1 eV lower (3% of a mean formation energy) in 6 of them, by at most 0.8 eV. The larger ones among them had had about 50 to 65 starts on PET-MAD, where later ones have 112."], "first_starts_that_became_something_else_on_PET-MAD": {"Mo(cyclo[C(CH3)2CH2N])*": 10, "Mo* + CH3C(CH2)(CH3)N*": 1, "Mo(CH3C(C)(CH3)N)* + 2 H*": 1}, "formation_energy_eV": {"reaction": "Mo(solid) + 4 CH4(g) + NH3(g) → Mo(CH3C(CH2)(CH3)N)* + 5.5 H2(g)", "rev-vdW-DF2": 1.55, "r²SCAN+rVV10": 1.82, "optB88-vdW": 1.55, "RPBE": 3.7, "range": "2.15 eV, 100% of their mean size (0.27 eV without RPBE)", "signs": "agree"}, "in_rev-vdW-DF2": {"bonded": "Mo to 6 Mo; C to 1 Mo; H to 1 Mo; N to 3 Mo", "bonds_to_the_slab_Å": {"Mo1–Mo(s)": [2.46, 2.55, 2.7, 2.9, 2.98, 3.02], "C2–Mo(s)": [2.45], "H3–Mo(s)": [2.06], "N14–Mo(s)": [2.05, 2.07, 2.19]}, "own_bonds_Å": {"Mo1–C2": 2.2, "C2–H3": 1.16, "C2–C5": 1.55, "C5–C6": 1.54, "C5–C10": 1.53, "C5–N14": 1.48}, "bader_charge_e": -1.16, "bader_charges_e": {"Mo1": 0.21, "C2": -0.41, "C5": 0.35, "C6": 0.01, "C10": 0.01, "N14": -1.2}, "work_function_eV": {"clean": 4.45, "with_it": 3.96}, "d_band_centre_of_the_bonded_atoms_when_clean_eV": -0.2, "largest_move_of_a_slab_atom_Å": 0.18, "wavenumbers_cm-1": "92 100 127 150 180 201 206 236 277 282 331 362 401 452 526 555 586 782 874 885 921 961 982 1090 1139 1147 1194 1329 1330 1351 1373 1405 1425 1430 2350 2782 2810 2883 2945 2970 2998 3006", "poses_and_their_eV_above_it_on_the_structures_mesh": [["Mo to 6 Mo; C to 1 Mo; H to 1 Mo; N to 3 Mo", 0.0], ["Mo to 6 Mo; C to 2 Mo; C to 1 Mo; N to 2 Mo", 0.05], ["Mo to 6 Mo; C to 2 Mo; H to 1 Mo; N to 3 Mo", 0.11], ["Mo to 6 Mo; N to 3 Mo", 0.31]], "structure_Å": "Mo1 0.00 0.00 0.73; C2 -0.90 1.83 1.57; H3 -0.60 2.92 1.36; H4 -0.30 1.66 2.51; C5 -2.42 1.84 1.89; C6 -2.72 0.85 3.03; H7 -2.20 1.15 3.96; H8 -2.38 -0.17 2.77; H9 -3.80 0.81 3.23; C10 -2.89 3.23 2.31; H11 -2.35 3.57 3.21; H12 -3.97 3.24 2.50; H13 -2.71 3.98 1.51; N14 -3.16 1.38 0.69; Mo(s) 1.10 -1.69 -1.46; Mo(s) -0.93 0.21 -1.54; Mo(s) -0.01 2.59 -0.58; Mo(s) 1.99 0.72 -0.68; Mo(s) -0.94 -2.43 0.04; Mo(s) -2.87 -0.55 0.00; Mo(s) -2.93 2.09 -1.37; Mo(s) -5.11 1.35 0.06"}, "run_times": ["a search for a fragment's poses with the learned potential PET-MAD (80 atoms): 695 s on 16 vCPUs (Intel Xeon).", "relaxations with a learned potential, and not DFT (80 atoms): 28 s on one shared H100.", "rev-vdW-DF2 relaxation of a slab, 6 runs (66 to 80 atoms): 29 to 834 s each on 16 vCPUs (AMD EPYC, Intel Xeon).", "rev-vdW-DF2 single point on a slab, with a search for lower electronic states, 4 runs (66 to 80 atoms): 16 to 1,153 s each on 16 vCPUs (AMD EPYC, Intel Xeon).", "r²SCAN+rVV10 single point on a slab, with a search for lower electronic states, 2 runs (66 to 80 atoms): 117 to 422 s each on 16 vCPUs (AMD EPYC, Intel Xeon).", "optB88-vdW single point on a slab, with a search for lower electronic states, 2 runs (66 to 80 atoms): 36 to 233 s each on 16 vCPUs (AMD EPYC, Intel Xeon).", "RPBE single point on a slab, with a search for lower electronic states, 2 runs (66 to 80 atoms): 34 to 195 s each on 16 vCPUs (AMD EPYC, Intel Xeon).", "rev-vdW-DF2 force constants of an adsorbate by finite differences in the DFT code, 3 runs (80 atoms): 378 to 737 s each on 16 vCPUs (AMD EPYC, Intel Xeon)."]}